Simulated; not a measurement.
{"series": "A molecule breaks one of a surface atom's bonds (the proton's relay: none; the surface: α-cristobalite SiO₂(101) with 4.9 Cl per nm²; the site: 1; the bond: to *O (a back bond); the atom's end groups: Cl₃; the atom's bonds to the solid: 1; the earlier steps: 2 × HCl)", "what_changes": "the etchant", "about": "These values are gathered from the members' own records, and the series may have further members that aren't given here. A pair of members is compared in the methods that have both. The methods disagree on it if two put it in opposite orders, each by more than any stated margin, and it's otherwise too close to tell if one is within that margin. Signs are counted likewise. A percentage is null where the mean size is within the margin. Agreement between methods doesn't show that they're right.", "quantities": [{"quantity": "the barrier from the lowest earlier minimum on the surface to the saddle, in eV", "methods_and_checks": ["Plane-wave PAW DFT on slabs in VASP 6.6.1, with no zero-point terms. A learned potential proposed the structures, r²SCAN+rVV10 converged them, and any other method is a single point on those. Where 17 saddles from the same search were set against experiments, mostly for small molecules on silicon and metals, r²SCAN+rVV10's energy from the gas was off by 0.38 eV on average (70% of their mean size), and too low in 16. Against seven measured activation energies of eliminations from silanes, halodisilanes and germanes in the gas, r²SCAN+rVV10 with zero-point terms was off by 0.18 eV on average (8%), and missed our mark on the changes between like reactions (0.28 eV off, or about 100% of their mean size). On those molecules ωB97M-V (7%) and CCSD(T) (5%) met our marks. The highest step of one atom's removal didn't predict the measured activation energies of eight whole etches of Si and SiO₂, and missed our mark. Three of those, all by halogens or their atoms, had a stage for which no path to a stable product was found, and the other five were off by 0.8 eV on average (about 80%). These checks, and any counts of repeated searches, are from calculations in our DFT code, another code. The quickest 26 of 28 steps that were searched afresh in both codes had the same sort of outcome, though in one a search found only a part of the path. Their r²SCAN+rVV10 barriers and other energies differed by a mean 0.018 eV (under 2%), and by at most 0.05 eV but for two reaction energies (0.13 and 0.28 eV), whose searches probably found different products. The other 2 weren't compared. RPBE has no dispersion term, so can put a state that dispersion binds, as it does a large adsorbed molecule, far too high. The methods' agreement is therefore also counted without it. A value “on a cluster” is a hybrid's on the slab, corrected to the named method on a cluster that is cut from it, and so isn't independent of that hybrid's."], "members": [{"member": "Cl₂", "note": "Its own record lists a doubt.", "r²SCAN+rVV10": 2.72, "CCSD(T) on a cluster": 3.35, "HSE06-D3(BJ)": 3.01, "rev-vdW-DF2": 2.45, "RPBE": 2.63, "ωB97M-V on a cluster": 3.39}, {"member": "HCl", "r²SCAN+rVV10": 1.47, "CCSD(T) on a cluster": 1.7, "HSE06-D3(BJ)": 1.47, "rev-vdW-DF2": 1.41, "RPBE": 2.01, "ωB97M-V on a cluster": 1.57}, {"member": "HF", "r²SCAN+rVV10": 0.91, "CCSD(T) on a cluster": 0.99, "HSE06-D3(BJ)": 0.88, "rev-vdW-DF2": 0.84, "RPBE": 0.91, "ωB97M-V on a cluster": 0.91}], "agreement": {"margin": 0.03, "all methods but CCSD(T) on a cluster and RPBE and ωB97M-V on a cluster": {"on_each_member's_sign": {"agree": 3, "disagree": 0}, "on_each_pair's_order": {"agree": 3, "disagree": 0}}, "all methods": {"on_each_member's_sign": {"agree": 3, "disagree": 0}, "on_each_pair's_order": {"agree": 3, "disagree": 0}}, "HSE06-D3(BJ) against r²SCAN+rVV10": {"on_each_member's_sign": {"agree": 3, "disagree": 0}, "on_each_pair's_order": {"agree": 3, "disagree": 0}, "mean_difference": 0.0867, "mean_absolute_difference_as_percent_of_the_mean_size": 6.3, "mean_absolute_difference_in_changes_between_members_as_percent_of_their_mean_size": 17.7}, "rev-vdW-DF2 against r²SCAN+rVV10": {"on_each_member's_sign": {"agree": 3, "disagree": 0}, "on_each_pair's_order": {"agree": 3, "disagree": 0}, "mean_difference": -0.133, "mean_absolute_difference_as_percent_of_the_mean_size": 7.8, "mean_absolute_difference_in_changes_between_members_as_percent_of_their_mean_size": 11.6}, "CCSD(T) on a cluster against r²SCAN+rVV10": {"on_each_member's_sign": {"agree": 3, "disagree": 0}, "on_each_pair's_order": {"agree": 3, "disagree": 0}, "mean_difference": 0.313, "mean_absolute_difference_as_percent_of_the_mean_size": 18.4, "mean_absolute_difference_in_changes_between_members_as_percent_of_their_mean_size": 30.4}, "RPBE against r²SCAN+rVV10": {"on_each_member's_sign": {"agree": 3, "disagree": 0}, "on_each_pair's_order": {"agree": 3, "disagree": 0}, "mean_difference": 0.15, "mean_absolute_difference_as_percent_of_the_mean_size": 12.4, "mean_absolute_difference_in_changes_between_members_as_percent_of_their_mean_size": 34.8}, "ωB97M-V on a cluster against r²SCAN+rVV10": {"on_each_member's_sign": {"agree": 3, "disagree": 0}, "on_each_pair's_order": {"agree": 3, "disagree": 0}, "mean_difference": 0.257, "mean_absolute_difference_as_percent_of_the_mean_size": 15.1, "mean_absolute_difference_in_changes_between_members_as_percent_of_their_mean_size": 37.0}}}, {"quantity": "the largest rise on the whole way from the reactants to the products, any desorption included, in eV", "methods_and_checks": ["Plane-wave PAW DFT on slabs in VASP 6.6.1, with no zero-point terms. A learned potential proposed the structures, r²SCAN+rVV10 converged them, and any other method is a single point on those. Where 17 saddles from the same search were set against experiments, mostly for small molecules on silicon and metals, r²SCAN+rVV10's energy from the gas was off by 0.38 eV on average (70% of their mean size), and too low in 16. Against seven measured activation energies of eliminations from silanes, halodisilanes and germanes in the gas, r²SCAN+rVV10 with zero-point terms was off by 0.18 eV on average (8%), and missed our mark on the changes between like reactions (0.28 eV off, or about 100% of their mean size). On those molecules ωB97M-V (7%) and CCSD(T) (5%) met our marks. The highest step of one atom's removal didn't predict the measured activation energies of eight whole etches of Si and SiO₂, and missed our mark. Three of those, all by halogens or their atoms, had a stage for which no path to a stable product was found, and the other five were off by 0.8 eV on average (about 80%). These checks, and any counts of repeated searches, are from calculations in our DFT code, another code. The quickest 26 of 28 steps that were searched afresh in both codes had the same sort of outcome, though in one a search found only a part of the path. Their r²SCAN+rVV10 barriers and other energies differed by a mean 0.018 eV (under 2%), and by at most 0.05 eV but for two reaction energies (0.13 and 0.28 eV), whose searches probably found different products. The other 2 weren't compared. RPBE has no dispersion term, so can put a state that dispersion binds, as it does a large adsorbed molecule, far too high. The methods' agreement is therefore also counted without it. A value “on a cluster” is a hybrid's on the slab, corrected to the named method on a cluster that is cut from it, and so isn't independent of that hybrid's."], "members": [{"member": "Cl₂", "note": "Its own record lists a doubt.", "r²SCAN+rVV10": 2.72, "CCSD(T) on a cluster": 3.35, "HSE06-D3(BJ)": 3.01, "rev-vdW-DF2": 2.45, "RPBE": 2.75, "ωB97M-V on a cluster": 3.39}, {"member": "HCl", "r²SCAN+rVV10": 1.47, "CCSD(T) on a cluster": 1.7, "HSE06-D3(BJ)": 1.47, "rev-vdW-DF2": 1.41, "RPBE": 2.06, "ωB97M-V on a cluster": 1.57}, {"member": "HF", "r²SCAN+rVV10": 0.91, "CCSD(T) on a cluster": 0.99, "HSE06-D3(BJ)": 0.88, "rev-vdW-DF2": 0.84, "RPBE": 1.15, "ωB97M-V on a cluster": 0.91}], "agreement": {"margin": 0.03, "all methods but CCSD(T) on a cluster and RPBE and ωB97M-V on a cluster": {"on_each_member's_sign": {"agree": 3, "disagree": 0}, "on_each_pair's_order": {"agree": 3, "disagree": 0}}, "all methods": {"on_each_member's_sign": {"agree": 3, "disagree": 0}, "on_each_pair's_order": {"agree": 3, "disagree": 0}}, "HSE06-D3(BJ) against r²SCAN+rVV10": {"on_each_member's_sign": {"agree": 3, "disagree": 0}, "on_each_pair's_order": {"agree": 3, "disagree": 0}, "mean_difference": 0.0867, "mean_absolute_difference_as_percent_of_the_mean_size": 6.3, "mean_absolute_difference_in_changes_between_members_as_percent_of_their_mean_size": 17.7}, "rev-vdW-DF2 against r²SCAN+rVV10": {"on_each_member's_sign": {"agree": 3, "disagree": 0}, "on_each_pair's_order": {"agree": 3, "disagree": 0}, "mean_difference": -0.133, "mean_absolute_difference_as_percent_of_the_mean_size": 7.8, "mean_absolute_difference_in_changes_between_members_as_percent_of_their_mean_size": 11.6}, "CCSD(T) on a cluster against r²SCAN+rVV10": {"on_each_member's_sign": {"agree": 3, "disagree": 0}, "on_each_pair's_order": {"agree": 3, "disagree": 0}, "mean_difference": 0.313, "mean_absolute_difference_as_percent_of_the_mean_size": 18.4, "mean_absolute_difference_in_changes_between_members_as_percent_of_their_mean_size": 30.4}, "RPBE against r²SCAN+rVV10": {"on_each_member's_sign": {"agree": 3, "disagree": 0}, "on_each_pair's_order": {"agree": 3, "disagree": 0}, "mean_difference": 0.287, "mean_absolute_difference_as_percent_of_the_mean_size": 16.9, "mean_absolute_difference_in_changes_between_members_as_percent_of_their_mean_size": 30.9}, "ωB97M-V on a cluster against r²SCAN+rVV10": {"on_each_member's_sign": {"agree": 3, "disagree": 0}, "on_each_pair's_order": {"agree": 3, "disagree": 0}, "mean_difference": 0.257, "mean_absolute_difference_as_percent_of_the_mean_size": 15.1, "mean_absolute_difference_in_changes_between_members_as_percent_of_their_mean_size": 37.0}}}, {"quantity": "the saddle's energy from the gas, in eV", "methods_and_checks": ["Plane-wave PAW DFT on slabs in VASP 6.6.1, with no zero-point terms. A learned potential proposed the structures, r²SCAN+rVV10 converged them, and any other method is a single point on those. Where 17 saddles from the same search were set against experiments, mostly for small molecules on silicon and metals, r²SCAN+rVV10's energy from the gas was off by 0.38 eV on average (70% of their mean size), and too low in 16. Against seven measured activation energies of eliminations from silanes, halodisilanes and germanes in the gas, r²SCAN+rVV10 with zero-point terms was off by 0.18 eV on average (8%), and missed our mark on the changes between like reactions (0.28 eV off, or about 100% of their mean size). On those molecules ωB97M-V (7%) and CCSD(T) (5%) met our marks. The highest step of one atom's removal didn't predict the measured activation energies of eight whole etches of Si and SiO₂, and missed our mark. Three of those, all by halogens or their atoms, had a stage for which no path to a stable product was found, and the other five were off by 0.8 eV on average (about 80%). These checks, and any counts of repeated searches, are from calculations in our DFT code, another code. The quickest 26 of 28 steps that were searched afresh in both codes had the same sort of outcome, though in one a search found only a part of the path. Their r²SCAN+rVV10 barriers and other energies differed by a mean 0.018 eV (under 2%), and by at most 0.05 eV but for two reaction energies (0.13 and 0.28 eV), whose searches probably found different products. The other 2 weren't compared. RPBE has no dispersion term, so can put a state that dispersion binds, as it does a large adsorbed molecule, far too high. The methods' agreement is therefore also counted without it. A value “on a cluster” is a hybrid's on the slab, corrected to the named method on a cluster that is cut from it, and so isn't independent of that hybrid's."], "members": [{"member": "Cl₂", "note": "Its own record lists a doubt.", "r²SCAN+rVV10": 2.45, "CCSD(T) on a cluster": 3.08, "HSE06-D3(BJ)": 2.72, "rev-vdW-DF2": 2.18, "RPBE": 2.75, "ωB97M-V on a cluster": 3.11}, {"member": "HCl", "r²SCAN+rVV10": 1.26, "CCSD(T) on a cluster": 1.48, "HSE06-D3(BJ)": 1.24, "rev-vdW-DF2": 1.2, "RPBE": 2.06, "ωB97M-V on a cluster": 1.34}, {"member": "HF", "r²SCAN+rVV10": 0.54, "CCSD(T) on a cluster": 0.78, "HSE06-D3(BJ)": 0.65, "rev-vdW-DF2": 0.58, "RPBE": 1.15, "ωB97M-V on a cluster": 0.66}], "agreement": {"margin": 0.03, "all methods but CCSD(T) on a cluster and RPBE and ωB97M-V on a cluster": {"on_each_member's_sign": {"agree": 3, "disagree": 0}, "on_each_pair's_order": {"agree": 3, "disagree": 0}}, "all methods": {"on_each_member's_sign": {"agree": 3, "disagree": 0}, "on_each_pair's_order": {"agree": 3, "disagree": 0}}, "HSE06-D3(BJ) against r²SCAN+rVV10": {"on_each_member's_sign": {"agree": 3, "disagree": 0}, "on_each_pair's_order": {"agree": 3, "disagree": 0}, "mean_difference": 0.12, "mean_absolute_difference_as_percent_of_the_mean_size": 9.4, "mean_absolute_difference_in_changes_between_members_as_percent_of_their_mean_size": 15.2}, "rev-vdW-DF2 against r²SCAN+rVV10": {"on_each_member's_sign": {"agree": 3, "disagree": 0}, "on_each_pair's_order": {"agree": 3, "disagree": 0}, "mean_difference": -0.0967, "mean_absolute_difference_as_percent_of_the_mean_size": 8.7, "mean_absolute_difference_in_changes_between_members_as_percent_of_their_mean_size": 16.2}, "CCSD(T) on a cluster against r²SCAN+rVV10": {"on_each_member's_sign": {"agree": 3, "disagree": 0}, "on_each_pair's_order": {"agree": 3, "disagree": 0}, "mean_difference": 0.363, "mean_absolute_difference_as_percent_of_the_mean_size": 25.6, "mean_absolute_difference_in_changes_between_members_as_percent_of_their_mean_size": 21.5}, "RPBE against r²SCAN+rVV10": {"on_each_member's_sign": {"agree": 3, "disagree": 0}, "on_each_pair's_order": {"agree": 3, "disagree": 0}, "mean_difference": 0.57, "mean_absolute_difference_as_percent_of_the_mean_size": 40.2, "mean_absolute_difference_in_changes_between_members_as_percent_of_their_mean_size": 26.2}, "ωB97M-V on a cluster against r²SCAN+rVV10": {"on_each_member's_sign": {"agree": 3, "disagree": 0}, "on_each_pair's_order": {"agree": 3, "disagree": 0}, "mean_difference": 0.287, "mean_absolute_difference_as_percent_of_the_mean_size": 20.2, "mean_absolute_difference_in_changes_between_members_as_percent_of_their_mean_size": 30.4}}}, {"quantity": "the adsorption energy, in eV", "methods_and_checks": ["Plane-wave PAW DFT on slabs in VASP 6.6.1, with no zero-point terms. A learned potential proposed the structures, r²SCAN+rVV10 converged them, and any other method is a single point on those. Where 17 saddles from the same search were set against experiments, mostly for small molecules on silicon and metals, r²SCAN+rVV10's energy from the gas was off by 0.38 eV on average (70% of their mean size), and too low in 16. Against seven measured activation energies of eliminations from silanes, halodisilanes and germanes in the gas, r²SCAN+rVV10 with zero-point terms was off by 0.18 eV on average (8%), and missed our mark on the changes between like reactions (0.28 eV off, or about 100% of their mean size). On those molecules ωB97M-V (7%) and CCSD(T) (5%) met our marks. The highest step of one atom's removal didn't predict the measured activation energies of eight whole etches of Si and SiO₂, and missed our mark. Three of those, all by halogens or their atoms, had a stage for which no path to a stable product was found, and the other five were off by 0.8 eV on average (about 80%). These checks, and any counts of repeated searches, are from calculations in our DFT code, another code. The quickest 26 of 28 steps that were searched afresh in both codes had the same sort of outcome, though in one a search found only a part of the path. Their r²SCAN+rVV10 barriers and other energies differed by a mean 0.018 eV (under 2%), and by at most 0.05 eV but for two reaction energies (0.13 and 0.28 eV), whose searches probably found different products. The other 2 weren't compared. RPBE has no dispersion term, so can put a state that dispersion binds, as it does a large adsorbed molecule, far too high. The methods' agreement is therefore also counted without it. A value “on a cluster” is a hybrid's on the slab, corrected to the named method on a cluster that is cut from it, and so isn't independent of that hybrid's."], "members": [{"member": "Cl₂", "note": "Its own record lists a doubt.", "r²SCAN+rVV10": -0.27, "CCSD(T) on a cluster": -0.27, "HSE06-D3(BJ)": -0.29, "rev-vdW-DF2": -0.26, "RPBE": 0.13, "ωB97M-V on a cluster": -0.28}, {"member": "HCl", "r²SCAN+rVV10": -0.21, "CCSD(T) on a cluster": -0.22, "HSE06-D3(BJ)": -0.23, "rev-vdW-DF2": -0.21, "RPBE": 0.06, "ωB97M-V on a cluster": -0.22}, {"member": "HF", "r²SCAN+rVV10": -0.37, "CCSD(T) on a cluster": -0.21, "HSE06-D3(BJ)": -0.23, "rev-vdW-DF2": -0.26, "RPBE": 0.25, "ωB97M-V on a cluster": -0.25}], "agreement": {"margin": 0.03, "all methods but CCSD(T) on a cluster and RPBE and ωB97M-V on a cluster": {"on_each_member's_sign": {"agree": 3, "disagree": 0}, "on_each_pair's_order": {"agree": 1, "disagree": 1, "too_close_to_tell": 1}}, "all methods": {"on_each_member's_sign": {"agree": 0, "disagree": 3}, "on_each_pair's_order": {"agree": 0, "disagree": 3}}, "HSE06-D3(BJ) against r²SCAN+rVV10": {"on_each_member's_sign": {"agree": 3, "disagree": 0}, "on_each_pair's_order": {"agree": 1, "disagree": 1, "too_close_to_tell": 1}, "mean_difference": 0.0333, "mean_absolute_difference_as_percent_of_the_mean_size": 21.2, "mean_absolute_difference_in_changes_between_members_as_percent_of_their_mean_size": 100.0}, "rev-vdW-DF2 against r²SCAN+rVV10": {"on_each_member's_sign": {"agree": 3, "disagree": 0}, "on_each_pair's_order": {"agree": 2, "disagree": 0, "too_close_to_tell": 1}, "mean_difference": 0.04, "mean_absolute_difference_as_percent_of_the_mean_size": 14.1, "mean_absolute_difference_in_changes_between_members_as_percent_of_their_mean_size": 68.7}, "CCSD(T) on a cluster against r²SCAN+rVV10": {"on_each_member's_sign": {"agree": 3, "disagree": 0}, "on_each_pair's_order": {"agree": 1, "disagree": 1, "too_close_to_tell": 1}, "mean_difference": 0.05, "mean_absolute_difference_as_percent_of_the_mean_size": 20.0, "mean_absolute_difference_in_changes_between_members_as_percent_of_their_mean_size": 106.2}, "RPBE against r²SCAN+rVV10": {"on_each_member's_sign": {"agree": 0, "disagree": 3}, "on_each_pair's_order": {"agree": 0, "disagree": 3}, "mean_difference": 0.43, "mean_absolute_difference_as_percent_of_the_mean_size": 151.8, "mean_absolute_difference_in_changes_between_members_as_percent_of_their_mean_size": 218.7}, "ωB97M-V on a cluster against r²SCAN+rVV10": {"on_each_member's_sign": {"agree": 3, "disagree": 0}, "on_each_pair's_order": {"agree": 1, "disagree": 0, "too_close_to_tell": 2}, "mean_difference": 0.0333, "mean_absolute_difference_as_percent_of_the_mean_size": 16.5, "mean_absolute_difference_in_changes_between_members_as_percent_of_their_mean_size": 81.2}}}, {"quantity": "the reaction energy, in eV", "methods_and_checks": ["Plane-wave PAW DFT on slabs in VASP 6.6.1, with no zero-point terms. A learned potential proposed the structures, r²SCAN+rVV10 converged them, and any other method is a single point on those. Where 17 saddles from the same search were set against experiments, mostly for small molecules on silicon and metals, r²SCAN+rVV10's energy from the gas was off by 0.38 eV on average (70% of their mean size), and too low in 16. Against seven measured activation energies of eliminations from silanes, halodisilanes and germanes in the gas, r²SCAN+rVV10 with zero-point terms was off by 0.18 eV on average (8%), and missed our mark on the changes between like reactions (0.28 eV off, or about 100% of their mean size). On those molecules ωB97M-V (7%) and CCSD(T) (5%) met our marks. The highest step of one atom's removal didn't predict the measured activation energies of eight whole etches of Si and SiO₂, and missed our mark. Three of those, all by halogens or their atoms, had a stage for which no path to a stable product was found, and the other five were off by 0.8 eV on average (about 80%). These checks, and any counts of repeated searches, are from calculations in our DFT code, another code. The quickest 26 of 28 steps that were searched afresh in both codes had the same sort of outcome, though in one a search found only a part of the path. Their r²SCAN+rVV10 barriers and other energies differed by a mean 0.018 eV (under 2%), and by at most 0.05 eV but for two reaction energies (0.13 and 0.28 eV), whose searches probably found different products. The other 2 weren't compared. RPBE has no dispersion term, so can put a state that dispersion binds, as it does a large adsorbed molecule, far too high. The methods' agreement is therefore also counted without it. A value “on a cluster” is a hybrid's on the slab, corrected to the named method on a cluster that is cut from it, and so isn't independent of that hybrid's."], "members": [{"member": "Cl₂", "note": "Its own record lists a doubt.", "r²SCAN+rVV10": 1.4, "CCSD(T) on a cluster": 1.55, "HSE06-D3(BJ)": 1.48, "rev-vdW-DF2": 1.31, "RPBE": 0.58, "ωB97M-V on a cluster": 1.51}, {"member": "HCl", "note": "It's to the lowest product found. The path's own is +0.47 eV in r²SCAN+rVV10.", "r²SCAN+rVV10": 0.4, "HSE06-D3(BJ)": 0.44, "rev-vdW-DF2": 0.35, "RPBE": -0.55}, {"member": "HF", "note": "It's to the lowest product found. The path's own is -0.07 eV in r²SCAN+rVV10.", "r²SCAN+rVV10": -0.14, "HSE06-D3(BJ)": 0.01, "rev-vdW-DF2": -0.1, "RPBE": -1.03}], "agreement": {"margin": 0.03, "all methods but CCSD(T) on a cluster and RPBE and ωB97M-V on a cluster": {"on_each_member's_sign": {"agree": 2, "disagree": 0, "too_close_to_tell": 1}, "on_each_pair's_order": {"agree": 3, "disagree": 0}}, "all methods": {"on_each_member's_sign": {"agree": 1, "disagree": 1, "too_close_to_tell": 1}, "on_each_pair's_order": {"agree": 3, "disagree": 0}}, "HSE06-D3(BJ) against r²SCAN+rVV10": {"on_each_member's_sign": {"agree": 2, "disagree": 0, "too_close_to_tell": 1}, "on_each_pair's_order": {"agree": 3, "disagree": 0}, "mean_difference": 0.09, "mean_absolute_difference_as_percent_of_the_mean_size": 13.9, "mean_absolute_difference_in_changes_between_members_as_percent_of_their_mean_size": 7.1}, "rev-vdW-DF2 against r²SCAN+rVV10": {"on_each_member's_sign": {"agree": 3, "disagree": 0}, "on_each_pair's_order": {"agree": 3, "disagree": 0}, "mean_difference": -0.0333, "mean_absolute_difference_as_percent_of_the_mean_size": 9.3, "mean_absolute_difference_in_changes_between_members_as_percent_of_their_mean_size": 8.4}, "RPBE against r²SCAN+rVV10": {"on_each_member's_sign": {"agree": 2, "disagree": 1}, "on_each_pair's_order": {"agree": 3, "disagree": 0}, "mean_difference": -0.887, "mean_absolute_difference_as_percent_of_the_mean_size": 137.1, "mean_absolute_difference_in_changes_between_members_as_percent_of_their_mean_size": 8.4}}}]}